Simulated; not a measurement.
{"formula": "Ni2VO3(PO4)", "space_group": "Cm", "property": "band gap and magnetic moments under pressure", "method": {"name": "r²SCAN+U (U = 2.4 eV on Ni and 1 eV on V), from cells of slightly less and more volume with the shape and atoms relaxed, at 0 K", "program": "dft", "known_error": "In our tests of r²SCAN on nine mostly stiff crystals without moments, the gap's dE/d ln V was on average 1.0 eV from the measured one and its dE/dP 7 meV per GPa, though a soft crystal's error per GPa can be many times that, and those tests say nothing of a magnet's slopes."}, "notes": ["The remaining notes are on the crystal's structure and ground state.", "In our tests on oxides of divalent Mn or Ni, the gap in r²SCAN with a U was mostly too narrow, by up to 1.8 eV.", "r²SCAN+U can choose the wrong magnetic order, or give one to a crystal that really has none."], "values": {"gap_slope_with_pressure_meV_per_GPa": -14.6, "gap_slope_with_log_volume_eV": 1.96, "least_direct_gap_slope_with_log_volume_eV": 1.89, "log_moment_slope_with_log_volume": 0.05, "hydrostatic_bulk_modulus_GPa": 134}, "structure": {"cell": {"a": 6.29, "b": 8.38, "c": 4.728, "beta": 102.01}, "sites": [["Ni", "4b", 0, 0.1858, 0], ["V", "2a", 0.2584, 0, 0.5961], ["P", "2a", 0.7313, 0, 0.4045], ["O", "2a", 0.1291, 0, 0.2392], ["O", "2a", 0.5309, 0, 0.5425], ["O", "2a", 0.9213, 0, 0.6756], ["O", "4b", 0.2335, 0.3485, 0.2237], ["O", "4b", 0.2624, 0.1729, 0.7867]], "relaxed_in": "r²SCAN+U (U = 2.4 eV on Ni and 1 eV on V)", "starting_structure": "a calculated one from the Open Quantum Materials Database"}, "ground_state": {"method": "r²SCAN+U", "program": "dft", "energy_above_hull_meV_per_atom": 20, "band_gap_eV": 2.6, "magnetic_order": "antiferromagnetic"}, "notes_on_the_results": {"notes": ["With 2% less and more volume (steps of 0.02 in ln V), and the shape and atoms relaxed, in the same magnetic order, the pressure changes by +2.80 and −2.58 GPa, which is a bulk modulus of 134 GPa. Each 1% of volume changes a by 0.32%, b by 0.44% and c by 0.28%, and the angles too.", "The r²SCAN+U gap changes by −39 meV when squeezed and by +40 meV when stretched, so dE/d ln V is 1.96 eV and dE/dP is −14.6 meV per GPa.", "The least direct gap changes by −37 meV when squeezed and by +39 meV when stretched, so its dE/d ln V is 1.89 eV and its dE/dP is −14.1 meV per GPa.", "The integral of the spin density's size, which is 0.36 μB per atom, changes by −0.10% when squeezed and by +0.10% when stretched, so d ln m/d ln V is 0.05."]}, "run_times": {"this_property": ["r²SCAN+U relaxation in a fixed cell, 9 runs (22 atoms, 144 k-points, spin-polarised): from 35 s (3 steps) to 81 s (5 steps) on 16 vCPUs (AMD EPYC), summing to 9.6 min.", "r²SCAN+U single point with band energies, 3 runs (22 atoms, 144 k-points, bands at 53 k-points, spin-polarised): 36 to 43 s each on 16 vCPUs (AMD EPYC), summing to 2.0 min.", "Together these used 3.1 vCPU-hours."]}}